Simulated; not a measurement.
{"formula": "UTa2OS6Cl6", "space_group": "P-1", "property": "magnetic ground state among collinear orders", "method": {"name": "r²SCAN+rVV10", "program": "dft", "known_error": "On compounds of Ce, Yb and the actinides in our tests, it told rightly whether a magnet has a net moment or is an antiferromagnet in 29 of 41, and gave moments to 30 of 43 that have no magnetic order."}, "notes": ["The moments are spins alone, and a site's is that within a sphere whose radius is about 0.4 of its atom's shortest bond.", "The values with spin–orbit coupling rest on a further run, with no atom moved and the spins started along c. All the others leave it out.", "A partly filled 5f shell has several states in r²SCAN, and a calculation can end in one that is up to 0.1 eV per atom above the lowest, with another gap and another ranking of the magnetic orders.", "The moments on uranium are the spins alone, without the orbital moment, which opposes the spin and is usually as large or larger. The real moments on uranium, and their order, may be quite different, or they may vanish.", "r²SCAN puts the filled 5f levels of uranium too high and the empty ones too low, so the real gap may be much wider than r²SCAN's, as it was by 1.5 to 2 eV in our tests of three dioxides.", "With spin–orbit coupling a gap in r²SCAN+rVV10 is usually too narrow, so it needn't be nearer the real one than the gap without."], "caution": "Some of these results are doubtful; see the notes after them.", "values": {"magnetic_order": "ferromagnetic", "kind_of_order_is_decided_in_this_method": false, "net_moment_μB_per_formula_unit": 2.0, "magnetisation_T": 0.058, "site_moments_μB": {"U": 1.71}, "with_spin_orbit": {"sizes_of_spin_moments_μB": {"U": 1.61}, "net_spin_moment_μB_per_formula_unit": 1.9}, "without_it_on_the_same_k_points": {"sizes_of_spin_moments_μB": {"U": 1.71}, "net_spin_moment_μB_per_formula_unit": 2.0}, "list_of_orders": [{"order": "spins opposed in none of the U–U pairs at 4.43 Å, none at 8.88 Å and all at 10.54 Å", "energy_meV_per_magnetic_atom": -0.1}, {"order": "parallel spins", "energy_meV_per_magnetic_atom": 0}, {"order": "spins opposed in none of the U–U pairs at 4.43 Å, all at 8.88 Å and all at 10.54 Å", "energy_meV_per_magnetic_atom": 0.1}, {"order": "spins opposed in none of the U–U pairs at 4.43 Å, all at 8.88 Å and none at 10.54 Å", "energy_meV_per_magnetic_atom": 0.4}, {"order": "spins opposed in all of the U–U pairs at 4.43 Å, all at 8.88 Å and all at 10.54 Å", "energy_meV_per_magnetic_atom": 0.8}]}, "structure": {"cell": {"a": 6.867, "b": 9.445, "c": 12.601, "alpha": 85.01, "beta": 82.67, "gamma": 89.18}, "sites": [["U", "2i", 0.2328, 0.4077, 0.0968], ["Ta", "2i", 0.218, 0.0523, 0.224], ["Ta", "2i", 0.3511, 0.3069, 0.3638], ["O", "2i", 0.348, 0.2415, 0.2179], ["S", "2i", 0.0513, 0.8096, 0.8502], ["S", "2i", 0.0728, 0.1325, 0.4039], ["S", "2i", 0.103, 0.4782, 0.3127], ["S", "2i", 0.1703, 0.1197, 0.0382], ["S", "2i", 0.3445, 0.0356, 0.4083], ["S", "2i", 0.391, 0.544, 0.2676], ["Cl", "2i", 0.0267, 0.8512, 0.2631], ["Cl", "2i", 0.1152, 0.4274, 0.8959], ["Cl", "2i", 0.3084, 0.3497, 0.5424], ["Cl", "2i", 0.3025, 0.7007, 0.6462], ["Cl", "2i", 0.4027, 0.6608, 0.0026], ["Cl", "2i", 0.4915, 0.0623, 0.8386]], "relaxed_in": "r²SCAN+rVV10", "starting_structure": "a calculated one from the Materials Project"}, "ground_state": {"method": "r²SCAN+rVV10", "program": "dft", "energy_above_hull_meV_per_atom": 1}, "notes_on_the_results": {"notes": ["By their coarse meshes of k-points, the list's energies can be several meV off.", "The lowest orders that were compared lie within 1 meV per magnetic atom of each other, so in this method the crystal would order only below about 10 K, if at all, unless other pairs of spins couple more strongly.", "The magnetic order is undecided, since the lowest states are too close to rank with confidence. One of them has opposed spins and no net moment, and the values are for another.", "This is the lowest state found from 17 collinear starts. The list's distances and energies, per U, are from rougher runs with fewer k-points, on the structure relaxed from parallel spins. With the full k-points, and relaxed only where that promised a gain, the best other state lies within 0.1 meV per U of it. In the rougher runs, an opposed order at +1.9 meV per U has a gap in r²SCAN+rVV10 that is 0.20 eV wider than parallel spins'. The list leaves out further states, from +0.8 up."]}}